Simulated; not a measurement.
{"formula": "Y2ScAlN", "space_group": "P4/mmm", "property": "electric field gradients and quadrupole couplings", "method": {"name": "r²SCAN", "program": "dft", "known_error": "In our tests on 74 crystals, 83 quadrupole couplings of various elements lay typically 10% from the measured ones, and within 25% four times in five, though small ones can be far off."}, "notes": ["The gradients are for atoms at rest. Vzz is the tensor's principal value of largest size. A coupling is the size of eQVzz/h, for the isotope's tabulated quadrupole moment Q (Stone, IAEA, INDC(NDS)-0833, 2021)."], "caution": "Some of these results are doubtful; see the notes after them.", "values": {"sites": {"Y": {"Vzz_1e21_V_per_m2": -13.7, "asymmetry": 0.02}, "Sc": {"Vzz_1e21_V_per_m2": -9.33, "asymmetry": 0.0, "isotope": "45Sc", "quadrupole_coupling_size_MHz": 49.6, "highest_NQR_line_MHz": 10.6}, "Al": {"Vzz_1e21_V_per_m2": -0.85, "asymmetry": 0.0, "Vzz_axis": "along c", "isotope": "27Al", "quadrupole_coupling_size_MHz": 3.0, "highest_NQR_line_MHz": 0.9}, "N": {"Vzz_1e21_V_per_m2": 0.04}}}, "structure": {"cell": {"a": 4.768, "c": 4.437}, "sites": [["Y", "2e", 0, 0.5, 0.5], ["Sc", "1a", 0, 0, 0], ["Al", "1c", 0.5, 0.5, 0], ["N", "1b", 0, 0, 0.5]], "relaxed_in": "r²SCAN", "starting_structure": "a calculated one from the Alexandria database"}, "ground_state": {"method": "r²SCAN", "program": "dft", "energy_above_hull_meV_per_atom": 21, "magnetic_order": "none"}, "notes_on_the_results": {"notes": ["By Löwdin's projections, Al's p orbital along the axis of Vzz holds 0.91 electrons, and the two across it 0.91 each on average. These counts move charge from anions to cations, so they compare only between sites with like neighbours, and to about 0.03 electron. In our tests an imbalance of under 0.2 electron followed the gradient poorly.", "At Y, Sc and N, a coarser mesh of k-points may change the gradient by up to a quarter, or by 0.04 × 10²¹ V/m² where it is small.", "At N the asymmetry comes out as 0.00, and 14N's coupling and highest NQR line as 0.017 and 0.013 MHz. Only Vzz is given as a value, and it shows only that the gradient is near zero, since in a metal so small a one may be mostly the k-mesh's noise."]}, "run_times": {"this_property": ["r²SCAN single point with electric field gradients, 2 runs (5 atoms): 12 s (1,792 k-points) and 20 s (3,744 k-points) on 4 vCPUs (AMD EPYC).", "r²SCAN single point (5 atoms, 864 k-points): 9 s on 4 vCPUs (AMD EPYC).", "Together these used 2.7 vCPU-minutes."]}}